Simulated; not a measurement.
{"formula": "BaSrSn", "space_group": "Pnma", "property": "spin–orbit splittings at the band edges", "method": {"name": "r²SCAN with spin–orbit coupling", "program": "dft", "known_error": "In our tests on 11 semiconductors with no atom heavier than tellurium, r²SCAN's split-off energies were typically 5% under the measured ones (in Carrier and Wei, arXiv:cond-mat/0403409), while its gaps are usually too narrow, and its spin splittings have had only one test against measurement (Sakano et al., arXiv:1205.3005)."}, "notes": ["The bands, and so the gap, were made self-consistent with spin–orbit coupling, with no atom moved.", "The crystal has an inversion, which with time reversal keeps every level twofold, so no band's spins are split.", "Coordinates of k are in the reciprocal axes of the conventional cell."], "caution": "The crystal's structure or ground state is in some doubt; see the notes after the results.", "values": {"r²SCAN_gap_without_the_coupling_eV": 0.32, "r²SCAN_gap_with_the_coupling_eV": 0.31, "valence_top_at": "near k = (0, 0.1, 0)", "conduction_bottom_at": "near k = (0, 0.37, 0)", "valence_spin_splitting_meV": 0, "valence_spin_splitting_coefficient_α_eV_Å": 0, "conduction_spin_splitting_meV": 0, "conduction_spin_splitting_coefficient_α_eV_Å": 0}, "structure": {"cell": {"a": 8.239, "b": 5.645, "c": 10.618}, "sites": [["Ba", "4c", 0.1676, 0.25, 0.0782], ["Sr", "4c", 0.0168, 0.25, 0.6801], ["Sn", "4c", 0.2336, 0.25, 0.3985]], "relaxed_in": "r²SCAN", "starting_structure": "a calculated one from the Open Quantum Materials Database"}, "ground_state": {"method": "r²SCAN", "program": "dft", "energy_above_hull_meV_per_atom": 73, "magnetic_order": "none"}, "notes_on_the_results": {"notes": ["Without the coupling, neither edge is a threefold level that lies clear of the other bands, so no split-off energy is given.", "The remaining notes are on the crystal's structure and ground state.", "The crystal lies 73 meV per atom above another structure of this formula, one built by analogy with a form of BaCaSn, in space group Pnma too but with its atoms arranged differently.", "In r²SCAN, a gap as narrow as this crystal's is often half the real one, or less."]}, "run_times": {"this_property": ["r²SCAN+SOC single point with band energies (12 atoms, 36 k-points, with a search for the band edges over many further k-points): 25 s on 16 vCPUs (AMD EPYC)."]}}